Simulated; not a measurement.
{"formula": "AuZnAl", "space_group": "Fddd", "property": "electric field gradients and quadrupole couplings", "method": {"name": "r²SCAN", "program": "dft", "known_error": "These runs use's own PAW data, which differ from the ground state's."}, "notes": ["The gradients are for atoms at rest. Vzz is the tensor's principal value of largest size. A coupling is the size of eQVzz/h, for the isotope's tabulated quadrupole moment Q (Stone, IAEA, INDC(NDS)-0833, 2021).", "Spin–orbit coupling is left out, which can move the gradients at and beside Au. In our tests it moved some heavy elements' by next to nothing, and Bi's in Bi₂Se₃ by over half."], "caution": "Some of these results are doubtful; see the notes after them.", "values": {"sites": {"Au": {"Vzz_1e21_V_per_m2": 9.12, "asymmetry": 0.6, "Vzz_axis": "at 63° to its shortest bond (to Al)", "isotope": "197Au", "quadrupole_coupling_size_MHz": 121, "highest_NQR_line_MHz": 63.9}, "Zn": {"Vzz_1e21_V_per_m2": 1.24, "asymmetry": 0.55, "isotope": "67Zn", "quadrupole_coupling_size_MHz": 3.66, "highest_NQR_line_MHz": 1.04}, "Al": {"Vzz_1e21_V_per_m2": 0.35, "asymmetry": 0.84, "isotope": "27Al", "quadrupole_coupling_size_MHz": 1.23, "highest_NQR_line_MHz": 0.333}}}, "structure": {"origin_choice": 2, "cell": {"a": 8.525, "b": 8.592, "c": 11.884}, "sites": [["Au", "16f", 0.125, 0.3667, 0.125], ["Zn", "16g", 0.125, 0.125, 0.5059], ["Al", "16g", 0.125, 0.125, 0.2532]], "relaxed_in": "r²SCAN", "starting_structure": "a calculated one from the Alexandria database"}, "ground_state": {"method": "r²SCAN", "program": "dft", "energy_above_hull_meV_per_atom": 33, "magnetic_order": "none"}, "notes_on_the_results": {"notes": ["At Au, a coarser mesh of k-points changes the gradient by 9%.", "By Löwdin's projections in the DFT code, Au's d orbitals hold 9.63 electrons, and dxy + dx²−y² − (dxz + dyz)/2 − dz² is −0.05, with z along the axis of Vzz. These counts move charge from anions to cations, so they compare only between sites with like neighbours, and to about 0.03 electron. A positive imbalance makes Vzz more positive, but uneven p orbitals, which aren't counted, often outweigh it.", "The gradient at Au is less sure than the known error says. Those of linear gold(I) were 11 to 38% too small, and those of square-planar gold(III) up to 1.9 mm/s off, most of all where the measured one is near zero.", "At Zn and Al, a coarser mesh of k-points may change the gradient by up to a quarter, or by 0.04 × 10²¹ V/m² where it is small.", "Where the asymmetry is near 1, Vzz's sign and axis say little."]}, "run_times": {"this_property": ["r²SCAN single point with electric field gradients (12 atoms, 864 k-points): 61 s on 4 vCPUs (Intel Xeon).", "r²SCAN single point with electric field gradients on a coarser k-mesh as a check (12 atoms, 432 k-points): 46 s on 4 vCPUs (Intel Xeon).", "r²SCAN single point (12 atoms, 432 k-points): 13 s on 16 vCPUs (AMD EPYC).", "Together these used 11 vCPU-minutes."]}}